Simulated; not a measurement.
{"series": "N between two crystals of NiAl(110)", "what_changes": "its amount", "about": "These values are gathered from the members' own records, and the series may have further members that aren't given here. A pair of members is compared in the methods that have both. The methods disagree on it if two put it in opposite orders, each by more than any stated margin, and it's otherwise too close to tell if one is within that margin. Signs are counted likewise. A percentage is null where the mean size is within the margin. Agreement between methods doesn't show that they're right.", "quantities": [{"quantity": "the specific resistance at 300 K, in fΩ m²", "methods_and_checks": ["Landauer transmission at zero bias between perfect leads, by plane-wave DFT, with every method on one structure. The value is 1/G − (1/G₁ + 1/G₂)/2, where G₁ and G₂ are the ballistic conductances of the two leads alone. A join with foreign atoms is in the lowest form that was found with the conductors' faces free to rearrange, and not as a process would leave it. Leads of one conductor are aligned or twinned, so their clean join has no ordinary grain boundary and little or no resistance, whereas two conductors' has its own. Its values can differ twofold between nearly tied forms, or between repeats. This method missed its lab check. On sharp joins of 27 pairs of elemental metals, the main method differed from the resistances measured in cold, mostly sputtered multilayers by a factor of 1.8 on average, with 16 too high, and several off by over threefold. A magnet counted by a quarter of the sum of its two spins' resistances. Without the 4 pairs that mix most in those samples the mean factor was 1.6. Where two pairs' measurements differ by over 75%, it ordered them rightly 83% of the time. Through a layer of h-BN it was many orders of magnitude under the one measurement, whose transferred sheet may not have been in clean contact. We found no usable measurement for a conducting liner, a residue or a compound's join."], "members": [{"member": "about 3 N atoms per nm²", "note": "It has 3.4 per nm². From the bottom up, the repeat's layers of atoms around the N are 5 Al + 5 Ni / 5 Al + 5 Ni / 2 N / 5 Al + 5 Ni / 5 Al + 5 Ni, with 2.0, 1.1, 1.1 and 2.0 Å between their mean heights. The plane there that the fewest bonds between the leads' atoms cross has 81% as many as in the lower crystal, counting a bond as fading from 2.55 to 2.85 Å. Other forms, in r²SCAN: 0.795 (0.06 J/m² higher) and 0.738 (0.07 J/m² higher).", "r²SCAN": 0.687, "PBEsol": 0.667, "LAK": 0.713}, {"member": "about 7.5 N atoms per nm²", "note": "It has 6.9 per nm². From the bottom up, the repeat's layers of atoms around the N are 5 Al + 5 Ni / 5 Ni + 4 Al / 2 N / 5 Al + 4 Ni + 2 N / 5 Al + 5 Ni / 5 Al + 5 Ni, with 2.0, 1.1, 1.0, 2.1 and 2.0 Å between their mean heights. The plane there that the fewest bonds between the leads' atoms cross has 75% as many as in the lower crystal, counting a bond as fading from 2.55 to 2.85 Å. Other forms, in r²SCAN: 1.51 (0.04 J/m² higher) and 1.39 (0.04 J/m² higher).", "r²SCAN": 1.23, "PBEsol": 1.2, "LAK": 1.28}, {"member": "about 12 N atoms per nm²", "note": "It has 12.1 per nm². From the bottom up, the repeat's layers of atoms around the N are 5 Al + 5 Ni / 7 Ni + 3 Al / 5 Al + 3 N / 4 Al + 4 N + 1 Ni / 7 Ni + 3 Al / 5 Al + 5 Ni, with 2.0, 2.0, 1.2, 2.0 and 2.0 Å between their mean heights. The plane there that the fewest bonds between the leads' atoms cross has 19% as many as in the lower crystal, counting a bond as fading from 2.55 to 2.85 Å. r²SCAN's resistance is with spin, and with moments of up to 0.3 μB at or near the join. Without spin the same structure has 3.31 fΩ m² (5% less). PBEsol and LDA lost those moments, which may be an artefact of r²SCAN, so the value without spin is the one to compare across methods. In PBEsol and LDA: some or all of the moments that the run started with faded. The largest moment between the leads is 0.3 μB in r²SCAN, 0.0 μB in PBEsol and 0.0 μB in LDA. Other forms, in r²SCAN: 3.67 (0.01 J/m² higher) and 4.51 (0.07 J/m² higher).", "r²SCAN": 3.47, "PBEsol": 3.06, "LDA": 3.06}], "agreement": {"margin": 0.02, "all methods": {"on_each_member's_sign": {"agree": 3, "disagree": 0}, "on_each_pair's_order": {"agree": 3, "disagree": 0}}, "PBEsol against r²SCAN": {"on_each_member's_sign": {"agree": 3, "disagree": 0}, "on_each_pair's_order": {"agree": 3, "disagree": 0}, "mean_difference": -0.153, "mean_absolute_difference_as_percent_of_the_mean_size": 8.5, "mean_absolute_difference_in_changes_between_members_as_percent_of_their_mean_size": 14.0}, "LAK against r²SCAN": {"on_each_member's_sign": {"agree": 2, "disagree": 0}, "on_each_pair's_order": {"agree": 1, "disagree": 0}, "mean_difference": 0.038, "mean_absolute_difference_as_percent_of_the_mean_size": 4.0, "mean_absolute_difference_in_changes_between_members_as_percent_of_their_mean_size": 4.4}}}, {"quantity": "the least work of separation that was found, with the foreign atoms free to take either face, in J/m²", "methods_and_checks": ["Plane-wave DFT, at 0 K, with the other methods as single points. A join with foreign atoms is in the lowest form that was found with the conductors' faces free to rearrange, and not as a process would leave it. Leads of one conductor are aligned or twinned, so their clean join has no ordinary grain boundary and little or no resistance, whereas two conductors' has its own. Its values can differ twofold between nearly tied forms, or between repeats. The work of separation is the least that was found for a cut at the join, with the foreign atoms free to take any place on either face, so a fast crack may need more. The leads' atoms only relax after each such move, though that can rebuild a face. None comes from or goes to the bulk on parting, so the faces keep any vacancies of the join. Works of adhesion missed our lab check, on 12 similar pairs, nearly all with Cu. Clean cells at 0 K differed from the measurements, most of which were made hot, by 99% of their size on average (10 too high)."], "members": [{"member": "about 3 N atoms per nm²", "note": "It has 3.4 per nm². From the bottom up, the repeat's layers of atoms around the N are 5 Al + 5 Ni / 5 Al + 5 Ni / 2 N / 5 Al + 5 Ni / 5 Al + 5 Ni, with 2.0, 1.1, 1.1 and 2.0 Å between their mean heights. The plane there that the fewest bonds between the leads' atoms cross has 81% as many as in the lower crystal, counting a bond as fading from 2.55 to 2.85 Å.", "r²SCAN": 2.91, "PBEsol": 3.0, "RPBE": 2.3}, {"member": "about 7.5 N atoms per nm²", "note": "It has 6.9 per nm². From the bottom up, the repeat's layers of atoms around the N are 5 Al + 5 Ni / 5 Ni + 4 Al / 2 N / 5 Al + 4 Ni + 2 N / 5 Al + 5 Ni / 5 Al + 5 Ni, with 2.0, 1.1, 1.0, 2.1 and 2.0 Å between their mean heights. The plane there that the fewest bonds between the leads' atoms cross has 75% as many as in the lower crystal, counting a bond as fading from 2.55 to 2.85 Å.", "r²SCAN": 2.74, "PBEsol": 2.85, "RPBE": 2.1}, {"member": "about 12 N atoms per nm²", "note": "It has 12.1 per nm². From the bottom up, the repeat's layers of atoms around the N are 5 Al + 5 Ni / 7 Ni + 3 Al / 5 Al + 3 N / 4 Al + 4 N + 1 Ni / 7 Ni + 3 Al / 5 Al + 5 Ni, with 2.0, 2.0, 1.2, 2.0 and 2.0 Å between their mean heights. The plane there that the fewest bonds between the leads' atoms cross has 19% as many as in the lower crystal, counting a bond as fading from 2.55 to 2.85 Å. On parting, 3 Al of the leads moved by over 1 Å (up to 2.2), and the work includes whatever that rebuilding gains.", "r²SCAN": 2.4, "PBEsol": 2.66, "RPBE": 1.87}], "agreement": {"margin": 0.05, "all methods": {"on_each_member's_sign": {"agree": 3, "disagree": 0}, "on_each_pair's_order": {"agree": 3, "disagree": 0}}, "PBEsol against r²SCAN": {"on_each_member's_sign": {"agree": 3, "disagree": 0}, "on_each_pair's_order": {"agree": 3, "disagree": 0}, "mean_difference": 0.153, "mean_absolute_difference_as_percent_of_the_mean_size": 5.7, "mean_absolute_difference_in_changes_between_members_as_percent_of_their_mean_size": 33.3}, "RPBE against r²SCAN": {"on_each_member's_sign": {"agree": 3, "disagree": 0}, "on_each_pair's_order": {"agree": 3, "disagree": 0}, "mean_difference": -0.593, "mean_absolute_difference_as_percent_of_the_mean_size": 22.1, "mean_absolute_difference_in_changes_between_members_as_percent_of_their_mean_size": 21.6}}}]}